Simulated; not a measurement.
{"formula": "PdPt3Zn7", "space_group": "Cmcm", "property": "orbital make-up of the electronic states", "method": {"name": "r²SCAN, with Löwdin's projections of the states", "program": "our DFT code", "known_error": "In our tests on 61 crystals, our DFT code and VASP agreed within 0.05 eV on a centre and 1 point on a share nine times in ten, but another choice of orbitals often changes a share by 10 to 60% of itself, and typically moves a centre by 0.1 eV, or by 0.3 for an early metal's d and 0.7 for a metal's p."}, "notes": ["Our DFT code projects the states on free atoms' orbitals, made orthogonal by Löwdin's method, and our own script averages over energy, so counts and shares are approximate.", "A shell's centre is the mean energy of the middle 80% of its filled states, over all its element's atoms, and its marks are the means around their 10% and 90% points. Its count includes its share of the bonds, so a formally empty shell has one too.", "In our tests against measurement (in arXiv:1505.05245 and arXiv:2007.11150), r²SCAN put the d states of Zn and Cd 1.6 to 3.2 eV too high.", "Energies are from the Fermi level, and states are counted down to −12 eV, or −17 for Zn 3d. A shell may have gaps between its marks, so its centre is a mean and needn't be a level. Weight in a distant band can pull a mark far out, and the centre too.", "Densities of states are of both spins, and are converged to about 5%, except beside narrow peaks and in dips. Those at the Fermi level are averaged over about 0.1 eV, so beside a steep edge they take in its tail.", "These states are calculated without spin–orbit coupling, which would split Pt 5d."], "caution": "Some of these results are doubtful; see the notes after them.", "values": {"filled_shells": {"Pd 4d": {"electrons_per_atom": 9.6, "centre_eV": -3.29, "lower_mark_eV": -5.6, "upper_mark_eV": -1.9}, "Pt 5d": {"electrons_per_atom": 9.3, "centre_eV": -3.71, "lower_mark_eV": -6.3, "upper_mark_eV": -2.0}, "Zn 3d": {"electrons_per_atom": 10.0, "centre_eV": -7.56, "lower_mark_eV": -8.1, "upper_mark_eV": -6.8}}, "states_at_the_fermi_level_per_eV_per_atom": 0.26, "mean_states_per_eV_per_atom_in_ranges_from_the_fermi_level": {"−1.5 to 0 eV": 0.27, "−0.3 to 0 eV": 0.27, "0 to 0.3 eV": 0.24, "0 to 1.5 eV": 0.28}, "shares_at_the_fermi_level_percent": {"Pt 5d": 18, "Pd 4d": 5, "Zn 3d": 2, "the rest": 75}, "states_at_the_fermi_level_per_eV_per_atom_of_its_element": {"Pd 4d": 0.15, "Pt 5d": 0.17, "Zn 3d": 0.007}}, "structure": {"cell": {"a": 2.8, "b": 21.867, "c": 10.659}, "sites": [["Pd", "4c", 0, 0.0896, 0.25], ["Pt", "4c", 0, 0.229, 0.25], ["Pt", "8f", 0, 0.0861, 0.5464], ["Zn", "4c", 0, 0.406, 0.25], ["Zn", "8f", 0, 0.2012, 0.607], ["Zn", "8f", 0, 0.3395, 0.5971], ["Zn", "8f", 0, 0.4861, 0.6171]], "relaxed_in": "r²SCAN", "starting_structure": "a calculated one from the Alexandria database"}, "ground_state": {"method": "r²SCAN", "program": "our DFT code", "energy_above_hull_meV_per_atom": 46, "magnetic_order": "none"}, "notes_on_the_results": {"notes": ["Within 1.5 eV of the Fermi level the density of states, per eV and atom and averaged over about 0.1 eV, is highest (0.36) at +0.70 eV. Within 1.5 eV of the Fermi level it is lowest (0.21) at +0.40 eV.", "The rest of the states lies in shells that aren't named, such as most elements' outer s, or in no orbital, as between the atoms. At the Fermi level it is so large that the named shells are a poor description. Most metals' empty p shells aren't projected on, so their neighbours' counts and shares take in part of that weight."]}, "run_times": {"this_property": ["Our DFT code, r²SCAN single point with density of states (22 atoms, 676 k-points, 4,032-point k-mesh for the density of states): 11 min on 16 vCPUs (Intel Xeon)."]}}